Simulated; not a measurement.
{"formula": "AgZnPO4", "space_group": "P2_1", "property": "point defect", "of": {"defect": "N on O's site", "site": ["O", "2a", 0.2301, 0.1745, 0.6821]}, "method": {"name": "r²SCAN supercell at one k-point, searched from several starting structures in PBEsol, corrected for its size, and set against HSE06's band edges", "program": "VASP 6.6.1, with our DFT code for the band edges and the permittivity, and pydefect 0.10.1 for the correction", "known_error": "Twenty-four acceptors' levels were 0.26 eV from measured ones on average, and mostly too deep, and localised holes were up to 0.8 eV too deep; formation energies were 0.5 eV off for Schottky and Frenkel pairs, nearly all in halides, and a like calculation of neutral oxygen vacancies was 0.8 eV off."}, "notes": ["The remaining notes are on the crystal's structure and ground state.", "r²SCAN puts Cu's and Ag's filled d levels too high, so such a compound's gap is typically 0.8 to 1.5 eV too narrow, and can close."], "caution": "Some of these results are doubtful; see the notes after them.", "values": {"host_band_gap_eV": 3.89, "stable_charges": [0, -1], "further_charges_may_be_stable": true, "transition_levels": [{"charges": "0/-1", "above_valence_band_eV": 2.25, "below_conduction_band_eV": 1.64, "kind": "hole localised at the defect"}], "formation_energy_with_fermi_level_at_valence_band_top_eV": {"0": 4.14, "-1": 6.39}, "formation_energy_with_fermi_level_in_mid_gap_eV": 4.14, "growth_for_these_energies": {"chemical_potentials_from_elements_at_0_K_eV": {"N": -1.03, "O": -1.04}, "in_equilibrium_with": ["elemental Ag", "N₂ gas at 1000 K and 1 bar", "solid Ag₃PO₄ (structure by analogy)", "solid Zn₃(PO₄)₂ from the Materials Project", "solid Zn₂P₂O₇ from the Materials Project"]}, "unpaired_electrons": {"0": 1, "-1": 0}, "capture_of_a_carrier": {"charge_before": 0, "captures": "electron", "zero_phonon_line_eV": 1.64, "relaxation_energy_eV": 0.97, "mean_phonon_energy_meV": 77, "huang_rhys_factor": null, "classical_barrier_to_nonradiative_capture_eV": 0.12, "emission_peak_if_radiative_eV": null, "emission_width_at_300_K_eV": null}}, "structure": {"cell": {"a": 5.009, "b": 8.322, "c": 8.889, "beta": 90.42}, "sites": [["Ag", "2a", 0.0392, 0, -0.0018], ["Ag", "2a", 0.459, 0.0055, 0.5073], ["Zn", "2a", 0.0555, 0.6927, 0.6689], ["Zn", "2a", 0.4785, 0.6879, 0.171], ["P", "2a", 0.0211, 0.3098, 0.6652], ["P", "2a", 0.4368, 0.2979, 0.1655], ["O", "2a", 0.1574, 0.7789, 0.474], ["O", "2a", 0.1641, 0.8195, 0.1967], ["O", "2a", 0.1734, 0.4703, 0.6519], ["O", "2a", 0.2301, 0.1745, 0.6821], ["O", "2a", 0.2565, 0.798, 0.8266], ["O", "2a", 0.3243, 0.2101, 0.3039], ["O", "2a", 0.3289, 0.4717, 0.163], ["O", "2a", 0.3403, 0.2139, 0.0199]], "relaxed_in": "r²SCAN", "starting_structure": "a calculated one from the Alexandria database"}, "ground_state": {"method": "r²SCAN", "program": "our DFT code", "energy_above_hull_meV_per_atom": 9, "magnetic_order": "none"}, "notes_on_the_results": {"notes": ["Charges from +1 to −1 were calculated, in a supercell of 56 atoms whose images lie 9.7 Å apart. There, at one mean-value k-point, away from Γ, VASP relaxed 13 defect structures with PBEsol, and then, with r²SCAN, the best at each charge that the defect held. A relaxation stops, often at its first step in the second functional, once it is predicted to gain under 4 meV more in the first or 8 meV in the second, and that gain is counted. One that runs out of steps may have up to 50 meV left. The size correction (after Kumagai and Oba) uses a static permittivity of 8.0 to 8.6 by axis. Of three sites it is on the one that is lowest at a charge of −1, by 0.02 and 0.07 eV in PBEsol. Its other charges were started only there, and on another site its levels may differ. Of the eight sites that O has, only three were calculated.", "Aligned by the mean electrostatic potential, HSE06's valence-band top lies 0.95 eV below r²SCAN's, and its conduction-band bottom 0.48 eV above r²SCAN's, whose gap is 2.46 eV with the supercell's settings. Unless it is said below, a deep level stays put while those edges move, so its depth changes by that edge's shift.", "At the level (0/−1) the hole is localised on a single N (one with 1 Ag, 1 P and 1 Zn neighbours). Its energy is taken from the orbital that it empties, in the distorted cell with that orbital filled, since r²SCAN would spread it out, and moves with the valence-band top from r²SCAN to HSE06. It isn't known whether the defect can turn positive, since no starting structure put a second hole into the first one's distortion.", "At a charge of −1, it has 1 P at 1.57 Å, 1 Zn at 1.90 Å and 1 Ag at 2.14 Å, where O had 1 P at 1.54 Å and 1 Zn at 1.95 Å. At a charge of 0 the defect has the localised hole. 56% of its orbital is on one N, with 18% on one Ag and 7% on one O nearby. The N's bond to P, of 1.57 Å, lengthens by 0.06 Å, its bond to Zn, of 1.90 Å, lengthens by 0.02 Å, and its bond to Ag, of 2.14 Å, shortens by 0.01 Å. The N moves 0.33 Å relative to those neighbours.", "By these energies the crystal can't form from O₂ at 1000 K and 1 bar (−1.10 eV for O), so the growth that needs the least of that gas is taken, whether or not it is the best.", "At a charge of 0 the defect can capture an electron from the conduction-band bottom, which frees 1.64 eV. The atoms then move, by 4.5 amu^½ Å in mass-weighted distance, and give 0.97 eV to phonons, so the emission peaks at 0.67 eV. Of that relaxation, 0.44 eV is the correction for the cell's size, mostly for the ions' polarisation beyond it. The motion and its forces are only those within the cell. By the forces that set off that motion, the phonons' mean energy is 77 meV, and so the Huang–Rhys factor is 13. That makes the band 0.64 eV wide at half its height in the cold, and 0.68 eV at 300 K. The two states' parabolas cross 0.12 eV up, which is the classical barrier to capture without light. Any error in HSE06's gap passes into these energies. Stiff modes rule the phonons' mean energy, and far softer ones the atoms' motion, so that Huang–Rhys factor can't be trusted. By these energies so much of what the capture frees goes to phonons that it would hardly give light, so its peak and width are only for information. In our tests in GaN, this method's emission peaks were 0.15 to 0.9 eV too low.", "At a charge of +1, r²SCAN's own state would be stable. It is left out, since this method can't put a further hole's energy on the same footing as the trapped first one's, so the defect may well turn positive.", "These further numbers aren't settled. A state at a charge of +1 isn't counted, since this method can't put a further, loosely held hole on the same footing as the trapped first one. If it is counted, then by r²SCAN's own states, at +1, 0 and −1, without the trapped one, (+1/0) lies 0.80 eV above the valence-band top.", "By this method a hole also traps itself in the perfect crystal, by 1.08 eV, so no more than the rest of its depth binds it to the defect.", "Only the nearest neighbours are listed, so longer bonds may be left out. HSE06 often makes so wide a gap too narrow, by a few tenths of an eV or, in the widest, by over 2 eV, so levels may lie further from one edge or both than is given, and one just inside the true gap may be missed. The edges' error also passes into the formation energies of charged states, and of those with a shallow or localised carrier.", "The remaining notes are on the crystal's structure and ground state.", "The crystal lies 9 meV per atom above another structure of this formula, a measured one (COD 2228075) in space group P2_1/c."]}, "run_times": {"this_property": ["Our DFT code, r²SCAN single point (28 atoms, 24 k-points): 37 s on 4 vCPUs (Intel Xeon).", "Our DFT code, HSE06 single point with band energies (28 atoms, 45 k-points, bands at 4 k-points): 10 min on 16 vCPUs (Intel Xeon).", "Our DFT code, r²SCAN single point with band energies (28 atoms, 54 k-points, bands at 4 k-points): 16 s on 16 vCPUs (Intel Xeon).", "Our DFT code, r²SCAN DFPT Γ-point phonons, permittivity and Born charges with their ground state (28 atoms, 54 k-points, further k-points of its own for the field's response): 5.4 min on 16 vCPUs (Intel Xeon).", "pydefect, finite-size charge corrections, 21 runs: 2 to 3 s each on 4 vCPUs, summing to 49 s.", "Its runs, timed or not, include those on the perfect crystal, and any on an element, but not those behind its hull of competing phases."]}}